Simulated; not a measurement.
{"formula": "La3Sn5", "space_group": "Cmcm", "property": "Bader charges", "method": {"name": "r²SCAN, with Bader's analysis of the density", "program": "our DFT code", "known_error": "In our tests on over 100 crystals, our DFT code's and VASP's mean charges of an element differed by 0.01 e in the median, and by about 0.3 e at most, in perchlorates, where our DFT code's match a calculation with all the electrons."}, "notes": ["Sites are numbered by element in the order of the structure's list, and are given only where an element's atoms differ by 0.05 e or more.", "A Bader charge is not an oxidation state: in a salt it's usually smaller, and in an alloy it also counts how the atoms share the space.", "Our own script averages the atoms' charges, and gives any maximum of the density on a bond between two like atoms of a non-metal or metalloid to those atoms.", "Electrons between the atoms, as in an electride, count as an atom's unless the density has a maximum there.", "The values leave out spin–orbit coupling.", "The remaining notes are on the crystal's structure and ground state.", "A real form can lie above another if it is made at high pressure or temperature. DFT can also misrank two forms, as r²SCAN puts rutile above anatase, and hcp Co above bcc."], "caution": "The crystal's structure or ground state is in some doubt; see the notes after the results.", "values": {"mean_charges_e": {"La": 1.35, "Sn": -0.81}, "charges_of_unlike_sites_e": {"Sn1": -0.75, "Sn2": -0.8, "Sn3": -0.84}, "mean_basin_volumes_Å3": {"La": 25.0, "Sn": 32.0}}, "structure": {"cell": {"a": 10.471, "b": 8.401, "c": 10.693}, "sites": [["La", "4c", 0, 0.1403, 0.25], ["La", "8e", 0.2983, 0, 0], ["Sn", "4c", 0, 0.5314, 0.25], ["Sn", "8f", 0, 0.1803, 0.5496], ["Sn", "8g", 0.2073, 0.7851, 0.25]], "relaxed_in": "r²SCAN", "starting_structure": "a calculated one from the Materials Project"}, "ground_state": {"method": "r²SCAN", "program": "our DFT code", "energy_above_hull_meV_per_atom": 7, "magnetic_order": "none"}, "notes_on_the_results": {"notes": ["The remaining notes are on the crystal's structure and ground state.", "The crystal lies 7 meV per atom above another structure of this formula, one built by analogy with a form of La₃Ge₅, in space group Fdd2."]}, "run_times": {"this_property": ["Our DFT code, r²SCAN single point with Bader charges (16 atoms, 192 k-points): 24 s on 16 vCPUs (AMD EPYC)."]}}